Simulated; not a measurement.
{"formula": "Ba4InNbO8", "space_group": "Cmmm", "property": "band gap under pressure", "method": {"name": "r²SCAN, from cells of slightly less and more volume with the shape and atoms relaxed, at 0 K", "program": "dft", "known_error": "In our tests of r²SCAN on nine mostly stiff crystals without moments, the gap's dE/d ln V was on average 1.0 eV from the measured one and its dE/dP 7 meV per GPa, though a soft crystal's error per GPa can be many times that."}, "notes": ["The remaining notes are on the crystal's structure and ground state.", "In a wide-gap oxide of Ti, V, Nb, Ta, Mo or W, the gap in r²SCAN is typically 0 to 15% below the measured edge of absorption, by our tests."], "caution": "Some of these results are doubtful; see the notes after them.", "values": {"gap_slope_with_pressure_meV_per_GPa": -7.5, "gap_slope_with_log_volume_eV": 0.82, "least_direct_gap_slope_with_log_volume_eV": 1.27, "hydrostatic_bulk_modulus_GPa": 110}, "structure": {"cell": {"a": 5.885, "b": 13.357, "c": 5.899}, "sites": [["Ba", "4i", 0, 0.3535, 0], ["Ba", "4j", 0, 0.1455, 0.5], ["In", "2a", 0, 0, 0], ["Nb", "2c", 0.5, 0, 0.5], ["O", "4i", 0, 0.161, 0], ["O", "4j", 0, 0.3482, 0.5], ["O", "8o", 0.261, 0, 0.2637]], "relaxed_in": "r²SCAN", "starting_structure": "a guess, made by putting other elements into another crystal's structure, and relaxing or resizing it with learned potentials"}, "ground_state": {"method": "r²SCAN", "program": "dft", "energy_above_hull_meV_per_atom": 0, "band_gap_eV": 3.62, "magnetic_order": "none"}, "notes_on_the_results": {"notes": ["With 2% less and more volume (steps of 0.02 in ln V), and the shape and atoms relaxed, the pressure changes by +2.31 and −2.08 GPa, which is a bulk modulus of 110 GPa. Each 1% of volume changes a by 0.35%, b by 0.30% and c by 0.35%.", "The r²SCAN gap changes by −17 meV when squeezed and by +16 meV when stretched, so dE/d ln V is 0.82 eV and dE/dP is −7.5 meV per GPa.", "The least direct gap changes by −26 meV when squeezed and by +25 meV when stretched, so its dE/d ln V is 1.27 eV and its dE/dP is −11.6 meV per GPa.", "A slope of under 1 eV in the volume is within the method's error, so even its sign is unsure."]}, "run_times": {"this_property": ["r²SCAN relaxation in a fixed cell, 6 runs (14 atoms, 200 k-points): from 9 s (1 step) to 18 s (4 steps) on 16 vCPUs (AMD EPYC), summing to 79 s.", "r²SCAN single point with band energies, 3 runs (14 atoms, bands at 36 k-points): from 12 s (36 k-points) to 14 s (48 k-points) on 4 vCPUs (AMD EPYC), summing to 39 s.", "Together these used 24 vCPU-minutes."]}}